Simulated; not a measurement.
{"formula": "Hf2NiPdCu2Al2", "space_group": "P-4m2", "property": "optical response and colour of a metal", "method": {"name": "r²SCAN", "program": "dft", "known_error": "In our tests on 21 metals, its reflectance near 633 nm missed the measured one by 4 percentage points in the median, but by 19 to 28 in copper, TiN and AuAl₂, and in an earlier test by 38 in VN."}, "notes": ["The spectrum is that of independent particles, without local fields or spin–orbit coupling. The free electrons' damping isn't calculated, but taken as 0.1 eV. The transitions between bands are smeared by 0.1 eV, and their lifetimes, which would smooth peaks and dips, are left out.", "A reflectance is a flat surface's at normal incidence, and the colour is that of its mirror reflection in daylight. They and ε are means over polarisations. The film is free-standing and has that mean ε, and the sunlight is AM1.5G. The sphere is far smaller than the wavelength, and a value for a range is a mean over photon energy. The dip is the lowest clear local minimum from 390 to 750 nm, and its place is only rough.", "r²SCAN puts the filled d bands of Cu too high, so any transitions from them begin too low, in a true metal by some tenths of an eV.", "The lowest plasmon is taken as the first energy at which ε₁ rises through zero with an ε₂ under 2, or under 5 if that zero is sharp. The strongest peak of energy loss can lie far higher. Over 8 eV ε₁ often grazes zero, so the plasmon can be many eV wide, and another zero could have counted. Its energy hasn't been tested against measurement."], "values": {"unscreened_plasma_energy_of_free_electrons_eV": 3.89, "least_unscreened_plasma_energy_over_polarisations_eV": 3.8, "polarisation_of_plasmon_and_onset": "none, as they are those of the mean ε", "lowest_plasmon_eV": 15.75, "interband_onset_eV": null, "reflectance_percent": {"450 nm": 37, "550 nm": 41, "633 nm": 51, "650 nm": 53}, "permittivity_at_633_nm": {"ε1": -2.2, "ε2": 14}, "dip_in_reflectance": {"wavelength_nm": 500, "reflectance_percent": 36}, "interband_ε2": {"0.5 eV": 14, "0.75 eV": 33, "1 eV": 39, "1.25 eV": 31, "1.5 eV": 24, "2 eV": 13, "3 eV": 13, "5 eV": 12}, "plasmonic_quality_−ε1/ε2_at_633_nm": 0.16, "colour_CIELAB": {"L*": 71, "a*": 7, "b*": 6, "C*": 9}, "sunlight_absorbed_by_an_opaque_piece_percent": 48, "daylight_through_a_10_nm_film_percent": 38, "width_of_hyperbolic_range_eV": 0.0, "absorption_of_a_small_sphere_in_water_um2_per_um3": {"400 to 700 nm": 16, "700 to 1350 nm": 5.3}, "mean_interband_ε2_from_800_to_2500_nm": 31}, "structure": {"cell": {"a": 4.362, "c": 6.24}, "sites": [["Hf", "2g", 0, 0.5, 0.2376], ["Ni", "1a", 0, 0, 0], ["Pd", "1c", 0.5, 0.5, 0.5], ["Cu", "1b", 0.5, 0.5, 0], ["Cu", "1d", 0, 0, 0.5], ["Al", "2g", 0, 0.5, 0.7553]], "relaxed_in": "r²SCAN", "starting_structure": "a calculated one from the Open Quantum Materials Database"}, "ground_state": {"method": "r²SCAN", "program": "dft", "energy_above_hull_meV_per_atom": 21, "magnetic_order": "none"}, "notes_on_the_results": {"notes": ["The free electrons' plasma energy is 3.89 eV (3.9 across c and 3.8 along c). The mean ε₁ first rises through zero at 0.56 eV, but with an ε₂ of 29 that is too damped to count as a plasmon. The lowest zero that is sharp, or has little loss, is the plasmon at 15.75 eV.", "Up to 8 eV, the mean ε₂ of the transitions between bands has local peaks of 40 at 1.0 eV and 15 at 4.0 eV. It is already over 1 at 0.3 eV, the lowest energy that is looked at, so no onset is given. A clear window, in which it stays under 1 just above the plasmon, is looked for only where the plasmon lies under 5 eV.", "Between 0.5 and 5 eV, a small sphere of it in water absorbs with its most prominent peak at 2.28 eV, where its cross-section for each volume is 19 μm² per μm³ and ε is 1.8 + 9.8i for the polarisation that absorbs most. By 5 eV that cross-section has risen further, to 42. The sphere's plasmon needs ε₁ near −3.5 and a small ε₂.", "From 1.10 eV to 1.16 eV, ε₁ is negative for one polarisation and positive for another, and that is the widest of several such stretches. But to count as hyperbolic it has to be larger in size than ε₂ in both, and no such range is 0.05 eV wide. Within that stretch it comes nearest at 1.14 eV, where ε is 0.70 + 37i across c and −0.81 + 35i along c."]}, "run_times": {"this_property": ["r²SCAN single point with independent-particle optics (8 atoms, 490 k-points, 245-point k-mesh for the optics, 125 bands, k·p interpolation between the k-points): 57 s on 4 vCPUs (AMD EPYC)."]}}